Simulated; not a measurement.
{"formula": "Au5GaSn4", "space_group": "P1", "property": "relaxed structure and formation energy", "method": {"name": "r²SCAN", "program": "dft", "known_error": "On alloys and other crystals with few anions or none in our tests, it missed measured formation enthalpies by 0.05 eV per atom and volumes by 1.5% on average. Its competing phases and elements may have used any of our builds. Put on one zero, their energies agreed within 0.13 meV per atom in nine of ten, but about one magnetic run in fifty ended in another state."}, "notes": ["DFT took every step of the relaxation. No distortion of lower symmetry was looked for, except any that an order of spins or orbitals brings, so the crystal may be unstable against one.", "The values with spin–orbit coupling rest on a further run, with no atom moved. All the others leave it out.", "The hull is built from a list of measured and predicted phases of these elements, in the same method. Most of those were relaxed by a learned potential and then loosely by DFT, which in a few left the potential's cell as it was.", "In our tests the cohesive energies of 22 transition metals missed by 0.4 eV per atom on average, and a compound carries its elements' errors in proportion.", "The states at the Fermi level are averaged over about 0.1 eV.", "A label such as Au1 counts that element's sites, in the structure's order.", "The formation energy is relative to fcc Au, α-Ga and grey Sn.", "Our list of phases has no other structure of this formula, so none was compared.", "r²SCAN puts grey tin, the reference for Sn, about 0.1 eV per atom too far below white tin, the metal (against the real difference in Mehl et al., arXiv:2010.07168). So a metal's formation energy can be about 0.1 eV too high for each Sn atom, as our fit to measured intermetallics also finds, with a wide scatter. That changes its energy above the hull only where elemental Sn is a competing phase."], "caution": "Some of these results are doubtful; see the notes after them.", "structure": {"cell": {"a": 5.505, "b": 6.505, "c": 6.609, "alpha": 85.8, "beta": 67.31, "gamma": 77.56}, "sites": [["Au", "1a", 0, 0, 0], ["Au", "1a", 0.0744, 0.4227, 0.1937], ["Au", "1a", 0.2515, 0.7866, 0.3338], ["Au", "1a", 0.6922, 0.1752, 0.4781], ["Au", "1a", 0.7796, 0.5629, 0.6693], ["Ga", "1a", 0.7236, 0.7912, 0.3368], ["Sn", "1a", 0.1623, 0.1587, 0.5668], ["Sn", "1a", 0.2256, 0.6041, 0.7669], ["Sn", "1a", 0.5522, 0.9645, 0.8916], ["Sn", "1a", 0.6151, 0.4067, 0.102]], "relaxed_in": "r²SCAN", "before_relaxation": {"source": "a calculated one from the Alexandria database", "space_group": "P1", "cell": {"a": 5.577, "b": 6.574, "c": 6.583, "alpha": 87.39, "beta": 68.61, "gamma": 78.67}, "sites": [["Au", "1a", 0, 0, 0], ["Au", "1a", 0.0596, 0.4107, 0.1814], ["Au", "1a", 0.2341, 0.7734, 0.3194], ["Au", "1a", 0.6695, 0.1747, 0.4668], ["Au", "1a", 0.763, 0.5508, 0.6571], ["Ga", "1a", 0.7093, 0.7839, 0.3241], ["Sn", "1a", 0.1446, 0.1461, 0.5614], ["Sn", "1a", 0.2066, 0.607, 0.7569], ["Sn", "1a", 0.553, 0.9572, 0.8737], ["Sn", "1a", 0.5969, 0.3966, 0.0879]]}}, "values": {"formation_energy_eV_per_atom": -0.088, "energy_above_hull_meV_per_atom": 60, "cohesive_energy_eV_per_atom": 3.39, "band_gap_eV": 0.0, "states_at_fermi_level_per_eV_per_atom": 0.37, "unenhanced_sommerfeld_coefficient_mJ_per_K2_per_mol_of_atoms": 0.87, "density_g_per_cm3": 11.91, "volume_Å3_per_atom": 21.32, "magnetic_order": "none", "formation_energy_with_spin_orbit_eV_per_atom": -0.091, "band_gap_with_spin_orbit_eV": 0.0, "states_at_fermi_level_with_spin_orbit_per_eV_per_atom": 0.37, "dimensions_of_bonding": 3, "is_polar": true, "nearest_neighbours_Å": {"Au–Ga": 2.61, "Au–Sn": 2.77}, "neighbours": {"Au1 and Au5": "1 Ga at 2.64 Å, 5 Sn at 2.80 to 2.95 Å and 3 Au at 3.03 to 3.28 Å", "Au2 and Au4": "1 Ga at 2.68 to 2.70 Å, 5 Sn (4 at 2.77 to 3.03 and 1 at 3.46 to 3.64 Å) and 4 Au at 2.92 to 3.39 Å", "Au3": "2 Ga at 2.61 and 2.89 Å, 4 Sn at 2.81 to 3.04 Å and 4 Au at 3.07 to 3.39 Å", "Ga": "6 Au at 2.61 to 2.89 Å and 4 Sn at 3.31 to 3.47 Å", "Sn1 and Sn4": "6 Au at 2.77 to 3.03 Å, 1 Ga at 3.31 to 3.36 Å and 1 Sn at 3.41 to 3.42 Å", "Sn2": "6 Au (5 at 2.82 to 2.98 and 1 at 3.46 Å), 1 Sn at 3.41 Å and 1 Ga at 3.46 Å", "Sn3": "6 Au (5 at 2.80 to 3.04 and 1 at 3.64 Å), 6 Sn at 3.42 to 3.78 Å and 2 Ga at 3.47 and 3.62 Å"}, "lowest_mixture_of_other_formulas": [{"formula": "AuSn", "space_group": "P6_3/mmc", "share_of_atoms": 0.8, "formation_energy_eV_per_atom": -0.13, "structure_is_from": "the Materials Project"}, {"formula": "AuGa", "space_group": "Pnma", "share_of_atoms": 0.2, "formation_energy_eV_per_atom": -0.219, "structure_is_from": "the Materials Project"}], "energy_above_that_mixture_meV_per_atom": 60, "lower_form_from_a_second_start": {"space_group": "P1", "cell": {"a": 5.594, "b": 6.962, "c": 6.863, "alpha": 82.04, "beta": 59.8, "gamma": 68.64}, "sites": [["Au", "1a", 0, 0, 0], ["Au", "1a", 0.1485, 0.3915, 0.1938], ["Au", "1a", 0.297, 0.8126, 0.3705], ["Au", "1a", 0.7247, 0.1747, 0.4894], ["Au", "1a", 0.856, 0.6115, 0.6831], ["Ga", "1a", 0.8003, 0.7845, 0.3393], ["Sn", "1a", 0.1767, 0.1819, 0.5834], ["Sn", "1a", 0.3181, 0.5844, 0.771], ["Sn", "1a", 0.5417, 1.0028, 0.9295], ["Sn", "1a", 0.6706, 0.4388, 0.1167]]}}, "notes_on_the_results": {"notes": ["Started from a learned potential's guess instead, DFT relaxes the crystal into another form, with space group P1 and 21.48 Å³ per atom, which is 10 meV per atom lower, and which the energy above the hull doesn't count.", "Neighbours in that form: Au1 has 1 Ga at 2.56 Å, 5 Sn at 2.80 to 2.95 Å and 1 Au at 3.11 Å. Au2 and Au5 have 1 Ga at 2.61 to 2.68 Å, 5 Sn at 2.83 to 2.91 Å and 2 Au at 2.99 to 3.22 Å. Au3 has 2 Ga at 2.65 and 2.97 Å, 4 Sn at 2.79 to 3.01 Å and 2 Au at 3.00 and 3.05 Å. Au4 has 5 Sn at 2.78 to 3.07 Å, 1 Ga at 2.85 Å and 3 Au (1 at 2.99, 1 at 3.05 and 1 at 3.11 Å). Ga has 6 Au at 2.56 to 2.97 Å and 4 Sn at 3.32 to 3.57 Å. Sn1 has 6 Au at 2.78 to 2.92 Å, 1 Ga at 3.32 Å and 1 Sn at 3.51 Å. Sn2 has 6 Au at 2.83 to 3.07 Å and 1 Ga at 3.40 Å. Sn3 has 6 Au at 2.83 to 2.97 Å [octahedron, angles 76 to 99°]. Sn4 has 6 Au at 2.79 to 3.01 Å, 1 Ga at 3.47 Å and 1 Sn at 3.51 Å.", "The other values and the later notes are of the crystal, and not of that form.", "No lower state came from starting with parallel spins."]}, "run_times": {"relaxation_and_ground_state": ["The learned potential PET-MAD, first guess at the structure, which DFT may not use (10 atoms): 14 s on 4 vCPUs (AMD EPYC).", "r²SCAN single point, 2 runs (10 atoms, 48 k-points, spin-polarised): 19 s each on 4 vCPUs (AMD EPYC).", "r²SCAN single point, 8 runs (10 atoms): from 7 s (168 k-points, light settings) to 39 s (480 k-points) on 16 vCPUs, summing to 2.2 min.", "r²SCAN relaxation, 5 runs (10 atoms): from 19 s (192 k-points, 5 steps) to 76 s (441 k-points, 5 steps) on 16 vCPUs, summing to 4.0 min.", "r²SCAN single point with band energies (10 atoms, 210 k-points, bands at 574 k-points): 28 s on 16 vCPUs (AMD EPYC).", "r²SCAN single point with density of states (10 atoms, 120 k-points, 960-point k-mesh for the density of states): 32 s on 16 vCPUs (Intel Xeon).", "r²SCAN+SOC single point with density of states (10 atoms, 120 k-points, 960-point k-mesh for the density of states): 2.5 min on 16 vCPUs (Intel Xeon).", "Together these used 2.7 vCPU-hours."]}}